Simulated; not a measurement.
{"formula": "Ba2Pd6GaB", "space_group": "R-3m", "property": "plasma frequency and Fermi velocity", "method": {"name": "r²SCAN", "program": "The DFT code and BoltzTraP2 26.3.1", "known_error": "In our tests on 28 metals, its plasma frequencies missed the measured ones by 13% in the median and were mostly too high, most of all in the magnets Fe and FeSn, at 1.7 and 2.6 times the measured."}, "notes": ["BoltzTraP2 interpolated the bands from 146 irreducible k-points. The sums over the Fermi surface are at 300 K, without spin–orbit coupling. The plasma frequency is Drude's, unscreened. All electrons are taken to have one mean free path λ, which isn't calculated. Correlations that make electrons heavier are left out."], "values": {"plasma_frequency_eV": 3.14, "rms_fermi_velocity_1e5_m_per_s": 4.15, "resistivity_times_mean_free_path_1e-16_ohm_m2": 22.5, "lowest_plasma_frequency_eV": 2.74, "highest_plasma_frequency_eV": 3.32, "resistivity_times_mean_free_path_along_best_axis_1e-16_ohm_m2": 20.9, "resistivity_times_mean_free_path_along_worst_axis_1e-16_ohm_m2": 26.3}, "structure": {"cell": {"a": 6, "c": 18.771}, "sites": [["Ba", "6c", 0, 0, 0.2787], ["Pd", "18h", 0.1555, 0.8445, 0.1093], ["Ga", "3a", 0, 0, 0], ["B", "3b", 0, 0, 0.5]], "relaxed_in": "r²SCAN", "starting_structure": "a calculated one from the Alexandria database"}, "ground_state": {"method": "r²SCAN", "program": "dft", "energy_above_hull_meV_per_atom": 36, "magnetic_order": "none"}, "notes_on_the_results": {"notes": ["The plasma frequency is 3.32 eV in the ab plane and 2.74 along c, with a root mean square of 3.14. On their own k-mesh, these sums have 0.43 states per eV and atom at the Fermi level.", "The resistivity times λ is 20.9 × 10⁻¹⁶ Ω m² in the ab plane and 26.3 along c, with a harmonic mean of 22.5."]}, "run_times": {"this_property": ["r²SCAN single point with band energies (10 atoms, 245 k-points, bands at 49 k-points): 19 s on 4 vCPUs (AMD EPYC).", "r²SCAN single point with band energies, 2 runs (10 atoms, 245 k-points): 12 s (bands at 146 k-points) and 21 s (bands at 320 k-points) on 16 vCPUs (AMD EPYC).", "BoltzTraP2, band interpolation and Boltzmann transport, 2 runs (10 atoms, 4 bands): 4 s (49 irreducible k-points) and 4 s (146 irreducible k-points) on 4 vCPUs (AMD EPYC).", "Together these used 11 vCPU-minutes."]}}